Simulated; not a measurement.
{"formula": "Ti4FePt5", "space_group": "P4/mmm", "property": "electric field gradients and quadrupole couplings", "method": {"name": "r²SCAN", "program": "dft", "known_error": "These runs use the DFT code's usual PAW data, as the ground state did."}, "notes": ["The gradients are for atoms at rest. Vzz is the tensor's principal value of largest size. A coupling is the size of eQVzz/h, for the isotope's tabulated quadrupole moment Q (Stone, IAEA, INDC(NDS)-0833, 2021). A site's number counts its element's sites in the structure's order.", "Spin–orbit coupling is left out, which can move the gradients at and beside Pt. In our tests it moved some heavy elements' by next to nothing, and Bi's in Bi₂Se₃ by over half.", "The gradients are those of the magnetic state, whose order, uneven filling of the orbitals or slight distortion can give a site a gradient or an asymmetry that the structure's symmetry forbids. Where it makes a site's atoms differ, the largest is given. An NQR line leaves out the hyperfine field of that order, which would split it.", "The remaining notes are on the crystal's structure and ground state.", "r²SCAN puts the magnetic metals Cr, Fe and Co too low in energy beside many of their compounds, so one that has been made can seem unstable, most of all where that element is among its competing phases.", "r²SCAN can give a metal moments that are too large, or that the real one lacks, and can choose the wrong order."], "caution": "Some of these results are doubtful; see the notes after them.", "values": {"sites": {"Ti1": {"Vzz_1e21_V_per_m2": -1.01, "asymmetry": 0.0, "isotope": "49Ti", "quadrupole_coupling_size_MHz": 6.01, "highest_NQR_line_MHz": 1.29}, "Ti2": {"Vzz_1e21_V_per_m2": -1.15, "asymmetry": 0.0, "isotope": "49Ti", "quadrupole_coupling_size_MHz": 6.87, "highest_NQR_line_MHz": 1.47}, "Fe": {"Vzz_1e21_V_per_m2": -3.35, "asymmetry": 0.0}, "Pt1": {"Vzz_1e21_V_per_m2": -19.3, "asymmetry": 0.0, "Vzz_axis": "along c (towards a neighbouring Pt)"}, "Pt2": {"Vzz_1e21_V_per_m2": -15.6, "asymmetry": 0.0, "Vzz_axis": "along c (towards a neighbouring Pt)"}, "Pt3": {"Vzz_1e21_V_per_m2": -20.2, "asymmetry": 0.0, "Vzz_axis": "along c (towards a neighbouring Pt)"}}}, "structure": {"cell": {"a": 3.342, "c": 13.79}, "sites": [["Ti", "2g", 0, 0, 0.1877], ["Ti", "2g", 0, 0, 0.3976], ["Fe", "1a", 0, 0, 0], ["Pt", "1d", 0.5, 0.5, 0.5], ["Pt", "2h", 0.5, 0.5, 0.0972], ["Pt", "2h", 0.5, 0.5, 0.2988]], "relaxed_in": "r²SCAN", "starting_structure": "a calculated one from the Alexandria database"}, "ground_state": {"method": "r²SCAN", "program": "dft", "energy_above_hull_meV_per_atom": 96, "magnetic_order": "ferrimagnetic"}, "notes_on_the_results": {"notes": ["By Löwdin's projections in the DFT code, Pt1's d orbitals hold 8.95 electrons, and dxy + dx²−y² − (dxz + dyz)/2 − dz² is +0.09, with z along the axis of Vzz; Pt2's d orbitals hold 8.97 electrons, and dxy + dx²−y² − (dxz + dyz)/2 − dz² is +0.10, with z along the axis of Vzz; Pt3's d orbitals hold 8.96 electrons, and dxy + dx²−y² − (dxz + dyz)/2 − dz² is +0.09, with z along the axis of Vzz. These counts move charge from anions to cations, so they compare only between sites with like neighbours, and to about 0.03 electron. A positive imbalance makes Vzz more positive, but uneven p orbitals, which aren't counted, often outweigh it.", "The gradient at Pt1, Pt2 and Pt3 is what is left of large parts that cancel.", "At Ti1, Ti2 and Fe, a coarser mesh of k-points may change the gradient by up to a quarter, or by 0.04 × 10²¹ V/m² where it is small.", "We haven't compared a gradient at Pt1, Pt2 and Pt3 with measurement, so the known error doesn't cover it."]}, "run_times": {"this_property": ["r²SCAN single point with electric field gradients (10 atoms, 2,592 k-points, spin-polarised): 1.9 min on 16 vCPUs (Intel Xeon).", "r²SCAN single point with electric field gradients on a coarser k-mesh as a check (10 atoms, 1,176 k-points, spin-polarised): 2.6 min on 4 vCPUs (Intel Xeon).", "r²SCAN single point (10 atoms, 576 k-points, spin-polarised): 3.3 min on 4 vCPUs (Intel Xeon).", "Together these used 54 vCPU-minutes."]}}